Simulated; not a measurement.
{"formula": "RbLi(BH4)2", "space_group": "Cmc2_1", "property": "Seebeck coefficient against doping and temperature", "of": {"carriers": "holes"}, "method": {"name": "Boltzmann equation at a constant relaxation time, on r²SCAN's bands with spin–orbit coupling", "program": "The DFT code and BoltzTraP2 26.3.1", "known_error": "In our only tests with gaps over 1 eV in r²SCAN, on three oxides and TiCoSb, whose gaps reach 2.2 eV, it fell short of all 14 measured coefficients, typically by a third."}, "notes": ["BoltzTraP2 interpolated the bands from 192 k-points that symmetry leaves distinct, and misses further points near the edges by about 4 meV.", "Each mass is that of one parabolic band with as many holes and the same conductivity or Seebeck coefficient.", "The values without an axis are for grains of all orientations side by side.", "While one sign of carrier conducts, the coefficient depends on how the relaxation time changes with energy, and not on its length. The second set of values has scattering in proportion to the density of states, which in doped crystals missed measurements by more, nearly always falling short, and sometimes had the wrong sign.", "Doping only moves the Fermi level in the static crystal's bands, which is crude at 10²¹ per cm³. Phonon drag and polarons are left out, and whether the crystal can be so doped or so heated isn't calculated.", "The remaining notes are on the crystal's structure and ground state.", "The gap in r²SCAN is typically 20 to 30% too narrow, by our tests."], "caution": "Some of these results are doubtful; see the notes after them.", "structure": {"cell": {"a": 4.5, "b": 14.2, "c": 7.838}, "sites": [["Rb", "4a", 0, 0.1269, 0], ["Li", "4a", 0, 0.3961, 0.0558], ["B", "4a", 0, 0.1881, 0.5843], ["B", "4a", 0, 0.4845, 0.7778], ["H", "4a", 0, 0.102, 0.5759], ["H", "4a", 0, 0.2218, 0.4412], ["H", "4a", 0, 0.4306, 0.3028], ["H", "4a", 0, 0.4692, 0.6246], ["H", "8b", 0.2191, 0.2133, 0.6648], ["H", "8b", 0.2239, 0.4505, 0.839]], "relaxed_in": "r²SCAN", "starting_structure": "a calculated one from the Materials Cloud three-dimensional crystals database, as copied in the data set Massive Atomic Diversity"}, "values": {"net_doping_per_cm3": [1e+18, 1e+19, 1e+20, 1e+21], "seebeck_coefficient_microvolt_per_K": {"300 K": [834, 635, 437, 238], "600 K": [878, 679, 481, 281], "900 K": [905, 707, 508, 309]}, "seebeck_coefficient_with_scattering_by_density_of_states_microvolt_per_K": {"300 K": [804, 606, 410, 223], "600 K": [878, 680, 482, 285], "900 K": [916, 718, 519, 322]}, "seebeck_coefficient_by_axis_microvolt_per_K": {"a": {"300 K": [821, 622, 424, 228], "600 K": [885, 687, 489, 291], "900 K": [919, 721, 523, 325]}, "b": {"300 K": [846, 648, 449, 248], "600 K": [867, 669, 470, 269], "900 K": [885, 687, 488, 288]}, "c": {"300 K": [836, 638, 439, 239], "600 K": [877, 679, 480, 281], "900 K": [903, 705, 506, 308]}}, "conductivity_over_relaxation_time_1e18_per_ohm_m_s": {"300 K": [0.0031, 0.031, 0.31, 3.1], "600 K": [0.0027, 0.027, 0.27, 2.7], "900 K": [0.0024, 0.024, 0.24, 2.4]}, "conductivity_over_relaxation_time_by_axis_1e18_per_ohm_m_s": {"a": {"300 K": [0.0026, 0.026, 0.25, 2.5], "600 K": [0.0022, 0.022, 0.22, 2.1], "900 K": [0.002, 0.02, 0.2, 2.0]}, "b": {"300 K": [0.0016, 0.016, 0.16, 1.7], "600 K": [0.0014, 0.014, 0.14, 1.4], "900 K": [0.0012, 0.012, 0.12, 1.1]}, "c": {"300 K": [0.0052, 0.052, 0.52, 5.2], "600 K": [0.0045, 0.045, 0.45, 4.4], "900 K": [0.004, 0.04, 0.4, 3.9]}}, "fermi_level_below_the_valence_band_top_eV": {"300 K": [-0.19, -0.13, -0.07, 0.0], "600 K": [-0.42, -0.3, -0.19, -0.06], "900 K": [-0.67, -0.49, -0.32, -0.13]}, "conductivity_mass_in_electron_masses": {"300 K": [9.1, 9.1, 9.1, 9.1], "600 K": [10, 10, 10, 11], "900 K": [12, 12, 12, 12]}, "seebeck_mass_in_electron_masses": {"300 K": [14, 14, 14, 13], "600 K": [9.8, 9.8, 9.8, 9.4], "900 K": [8.1, 8.1, 8.1, 7.9]}, "highest_power_factor_over_relaxation_time_1e10_W_per_m_K2_s": {"300 K": 18, "600 K": 21, "900 K": 23}, "doping_at_that_power_factor_per_cm3": {"300 K": 1e+21, "600 K": 1e+21, "900 K": 1e+21}, "seebeck_coefficient_at_that_power_factor_microvolt_per_K": {"300 K": 238, "600 K": 281, "900 K": 309}, "gap_of_these_bands_eV": 6.31}, "ground_state": {"method": "r²SCAN", "program": "dft", "energy_above_hull_meV_per_atom": 9, "magnetic_order": "none"}, "notes_on_the_results": {"notes": ["The holes are so heavy that they may hop rather than move in bands, which the calculation assumes.", "The bands have a gap of 6.31 eV, against a gap of 6.31 eV without spin–orbit coupling.", "Within 0.3 eV of their top, the valence bands have maxima at a point near k = (0.54, 0.01, 0) (2 valleys), at Γ (one valley, shared by 2 bands, 0.03 eV lower), at a point near k = (0.33, 0, 0.5) (2 valleys, in one spin–orbit branch, 0.08 eV lower), at a point near k = (0.12, 0, 0) (2 valleys, 0.11 eV lower) and further off at other points. Here k is in the reciprocal axes of the conventional cell. Valleys with a barrier of under 15 meV between them count as one. Where the coupling parts the spins, a valley that is named for a point may lie beside it.", "The highest power factor is sought among the dopings of 10¹⁷ to 10²¹ per cm³ that give the coefficient the carriers' own sign, and leave the Fermi level within 0.5 eV of the gap. At 300, 600 and 900 K it is still rising at one of those limits.", "The remaining notes are on the crystal's structure and ground state.", "The crystal lies 9 meV per atom above another structure of this formula, one built by analogy with a form of KLiB₂H₈, in space group Pnma."]}, "run_times": {"this_property": ["r²SCAN+SOC single point with band energies, 3 runs (24 atoms, 45 k-points): from 12 s (bands at 37 k-points) to 29 s (bands at 155 k-points) on 16 vCPUs (AMD EPYC), summing to 54 s.", "BoltzTraP2, band interpolation and Boltzmann transport (24 atoms, 24 bands, 192 irreducible k-points): 11 s on 4 vCPUs (Intel Xeon).", "BoltzTraP2, band interpolation and search for valleys (24 atoms, 24 bands, 192 irreducible k-points): 5 s on 4 vCPUs (Intel Xeon).", "Together these used 15 vCPU-minutes."]}}